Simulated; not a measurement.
{"formula": "LuMoO4", "space_group": "C2/c", "property": "phonon spectrum", "method": {"name": "harmonic phonons by finite displacements in r²SCAN+U", "program": "The DFT code for the forces and phonopy 4.13 for the interpolation, with our own scripts for the force constants and sums", "known_error": "In our tests of r²SCAN on magnetic insulators, mostly with a U, the highest optical frequency at Γ, without any longitudinal shift, was typically 1% from the measured one and at worst 35% (17 crystals), and the entropy, which lacks the spins' part, up to 22% too low (4)."}, "notes": ["The force constants are from frozen waves at 12 distinct wavevectors, on a superlattice that is at least 12 Å across.", "Its magnetic state has less symmetry than its space group, as has any distortion that comes with it, which can split modes, and where it makes two kinds of one named point, the softer is listed.", "The LO–TO splitting is from Born charges and ε∞ found by perturbation theory with PBEsol+U, on the crystal as relaxed in PBEsol+U, with a U of 4.38 eV on Mo, so the longitudinal modes and the highest frequency are less sure than the rest.", "The optical frequencies at Γ are without the shift of the longitudinal modes.", "The sums over the modes are given whether or not the crystal survives to each temperature, and leave out anharmonicity, thermal expansion and the spins' part.", "An instability between the calculated wavevectors could be missed, as could a weak one to a uniform strain.", "The Debye temperature is that of a Debye spectrum with the same mean frequency, and can lie far from the usual one, which rests on the sound waves.", "The dispersion's lines are in the reciprocal axes of the conventional cell, and run from Γ up to the wave that doubles the primitive cell. A point with * is interpolated, which is least sure for the lowest branches, and can make a real mode imaginary. At ζ = 0 the longitudinal modes have their shift for that direction. The moments make some equivalent directions unlike. Each line is only one of those, and its indices don't say which.", "Wavevectors q are in the reciprocal axes of the conventional cell. After ≡ comes the shortest equivalent one.", "The remaining notes are on the crystal's structure and ground state.", "The gap in r²SCAN+U may be too narrow, but a U on Mo or W can also open a gap in a crystal that is really a metal.", "r²SCAN+U can choose the wrong magnetic order, or give one to a crystal that really has none.", "A U can give moments to a compound with one d electron that really has none, as it does the metal SrVO₃, and VO₂, whose ions really pair."], "caution": "The crystal's structure or ground state is in some doubt; see the notes after the results.", "structure": {"cell": {"a": 6.89, "b": 10.843, "c": 5.028, "beta": 131.41}, "sites": [["Lu", "4e", 0, 0.1317, 0.25], ["Mo", "4e", 0, 0.6018, 0.25], ["O", "8f", 0.1508, 0.2924, 0.6428], ["O", "8f", 0.2458, 0.4664, 0.2129]], "relaxed_in": "r²SCAN+U (U = 2.7 eV on Mo)", "starting_structure": "a calculated one from the Alexandria database"}, "values": {"has_imaginary_modes": false, "highest_frequency_cm-1": 840, "optical_frequencies_at_gamma_cm-1": [111, 119, 124, 152, 162, 180, 200, 201, 206, 228, 230, 240, 242, 293, 312, 325, 339, 360, 386, 400, 401, 452, 456, 468, 518, 550, 623, 645, 657, 663, 725, 775, 808], "highest_longitudinal_frequency_at_gamma_cm-1": 822, "frequencies_at_zone_boundary_cm-1": {"q = (1, 0, 0) ≡ (0, 1, 0)": [68, 74, 93, 95, 117, 132, 145, 158, 168, 183, 191, 193, 208, 240, 249, 261, 276, 311, 314, 353, 404, 411, 413, 429, 435, 446, 494, 515, 551, 636, 693, 701, 702, 704, 805, 809], "q = (1/2, 1/2, 1/2)": [83, 92, 105, 114, 128, 129, 147, 152, 181, 186, 215, 218, 232, 244, 249, 278, 313, 319, 333, 349, 372, 376, 397, 442, 447, 459, 469, 490, 593, 598, 640, 645, 697, 778, 798, 840], "q = (1/2, 1/2, 0)": [88, 96, 101, 107, 114, 145, 158, 176, 177, 184, 198, 223, 225, 232, 249, 279, 282, 302, 331, 349, 383, 385, 398, 432, 447, 448, 470, 488, 582, 627, 646, 668, 720, 757, 799, 800], "q = (1, 0, 1/2)": [88, 88, 98, 98, 123, 123, 158, 158, 201, 201, 224, 224, 233, 233, 250, 251, 333, 334, 363, 364, 366, 366, 416, 416, 454, 454, 472, 472, 591, 591, 652, 652, 736, 737, 805, 805], "q = (0, 0, 1/2)": [88, 88, 102, 102, 113, 114, 152, 153, 199, 199, 224, 225, 249, 250, 283, 284, 325, 325, 348, 348, 370, 371, 401, 401, 448, 448, 479, 479, 591, 591, 642, 642, 751, 751, 795, 795]}, "dispersion_cm-1": {"(ζ, 0, 0)": {"ζ = 0": [0, 0, 0, 111, 119, 124, 152, 176, 200, 200, 206, 216, 230, 233, 240, 242, 293, 312, 325, 360, 386, 392, 400, 401, 452, 456, 468, 518, 623, 627, 645, 657, 725, 742, 775, 808], "ζ = 1/2*": [81, 86, 108, 109, 115, 155, 158, 167, 184, 184, 198, 211, 230, 242, 248, 255, 280, 314, 339, 357, 364, 396, 409, 429, 432, 457, 467, 486, 587, 613, 661, 667, 734, 739, 796, 804], "ζ = 1": [68, 74, 93, 95, 117, 132, 145, 158, 168, 183, 191, 193, 208, 240, 249, 261, 276, 311, 314, 353, 404, 411, 413, 429, 435, 446, 494, 515, 551, 636, 693, 701, 702, 704, 805, 809]}, "(0, ζ, 0)": {"ζ = 0": [0, 0, 0, 111, 119, 124, 153, 162, 180, 200, 201, 206, 228, 230, 240, 290, 312, 325, 329, 339, 360, 386, 400, 401, 452, 468, 500, 536, 550, 645, 657, 663, 716, 725, 802, 808], "ζ = 1/2*": [37, 43, 81, 105, 114, 120, 153, 164, 171, 189, 196, 201, 221, 234, 242, 280, 298, 309, 321, 343, 380, 395, 407, 422, 449, 454, 497, 526, 551, 634, 671, 685, 713, 718, 801, 811], "ζ = 1": [68, 74, 93, 95, 117, 132, 145, 158, 168, 183, 191, 193, 208, 240, 249, 261, 276, 311, 314, 353, 404, 411, 413, 429, 435, 446, 494, 515, 551, 636, 693, 701, 702, 704, 805, 809]}, "(0, 0, ζ)": {"ζ = 0": [0, 0, 0, 111, 119, 124, 152, 163, 194, 200, 206, 210, 230, 240, 242, 257, 293, 312, 325, 349, 360, 386, 400, 413, 452, 456, 468, 518, 623, 636, 645, 657, 725, 774, 775, 808], "ζ = 1/4": [63, 64, 104, 113, 121, 123, 148, 160, 186, 189, 213, 225, 235, 247, 256, 292, 293, 313, 336, 347, 368, 379, 386, 431, 434, 457, 465, 498, 609, 630, 639, 658, 713, 782, 789, 802], "ζ = 1/2": [88, 88, 102, 102, 113, 114, 152, 153, 199, 199, 224, 225, 249, 250, 283, 284, 325, 325, 348, 348, 370, 371, 401, 401, 448, 448, 479, 479, 591, 591, 642, 642, 751, 751, 795, 795]}}, "density_of_states": {"bin_width_cm-1": 50, "percent_of_modes": [0, 6, 12, 10, 12, 6, 9, 7, 7, 8, 1, 3, 5, 4, 3, 4, 4]}, "mean_frequency_cm-1": 363, "mean_frequency_by_element_cm-1": {"Lu": 129, "Mo": 256, "O": 448}, "debye_temperature_of_the_mean_frequency_K": 696, "widest_gap_cm-1": 14, "branch_groups": [{"branches": 28, "range_cm-1": [0, 536], "kinetic_energy_percent": {"O": 60, "Lu": 21, "Mo": 19}}, {"branches": 8, "range_cm-1": [550, 840], "kinetic_energy_percent": {"O": 91}}], "zero_point_energy_meV_per_atom": 67.5, "vibrational_free_energy_meV_per_atom": {"50 K": 67, "100 K": 66, "200 K": 57, "298 K": 40, "600 K": -47, "1000 K": -216}, "vibrational_entropy_J_per_K_mol_atoms": {"50 K": 1.2, "100 K": 4.8, "200 K": 12.8, "298 K": 19.6, "600 K": 34.5, "1000 K": 46.6}, "isochoric_heat_capacity_J_per_K_mol_atoms": {"50 K": 2.9, "100 K": 8.0, "200 K": 15.1, "298 K": 18.9, "600 K": 23.0, "1000 K": 24.2}, "isochoric_specific_heat_at_298_K_J_per_g_K": 0.339, "mean_on_site_force_constant_N_per_m": {"Lu": 215, "Mo": 550, "O": 224}, "rms_displacement_along_one_axis_at_298_K_Å": {"Lu": 0.063, "Mo": 0.058, "O": 0.076}, "rms_displacement_along_one_axis_at_0_K_Å": {"Lu": 0.03, "Mo": 0.031, "O": 0.054}, "rms_displacement_by_axis_at_298_K_Å": {"Lu": {"a": 0.065, "b": 0.062, "c": 0.066}, "Mo": {"a": 0.058, "b": 0.061, "c": 0.053}, "O": {"a": 0.077, "b": 0.075, "c": 0.077}}}, "ground_state": {"method": "r²SCAN+U", "program": "dft", "energy_above_hull_meV_per_atom": 0, "magnetic_order": "antiferromagnetic"}, "notes_on_the_results": {"notes": ["The zone's boundary is listed only where a wave doubles the cell. The softest mode there has 69% of its kinetic energy on Lu and 22% on Mo, and moves the atoms mostly along a. Lu moves furthest.", "The forces are those of its calculated antiferromagnetic order at 0 K.", "The remaining notes are on the crystal's structure and ground state.", "A U works against bonds between atoms of Mo or W, and favours moments in their place. In this crystal, atoms of Mo or W have moments, and their polyhedra share edges or faces. Not all such neighbours really bond. But if these do, their moments, their couplings and the gap may be false, and a form with shorter bonds may be more stable. An oxide may also seem much more stable than it is: of 36 with such moments, the U lowered the energy above the hull in 28, and by over 100 meV per atom in 11."]}, "run_times": {"this_property": ["r²SCAN+U single point, 235 runs (spin-polarised): from 30 s (24 atoms, 96 k-points) to 13 min (96 atoms, 24 k-points) on 16 vCPUs, summing to 13 h.", "PBEsol+U single point, 3 runs (24 atoms, spin-polarised): from 10 s (40 k-points) to 25 s (160 k-points) on 16 vCPUs (AMD EPYC), summing to 49 s.", "PBEsol+U single point, 2 runs (24 atoms, 24 k-points, spin-polarised, light settings): 13 to 15 s each on 4 vCPUs (AMD EPYC).", "PBEsol+U search for the lowest filling of the orbitals, 2 runs (24 atoms, 12 k-points, spin-polarised, light settings): 21 s to 2.0 min each on 4 vCPUs (AMD EPYC).", "PBEsol+U relaxation (24 atoms, 40 k-points, spin-polarised, 6 steps): 20 s on 16 vCPUs (AMD EPYC).", "PBEsol+U single point with band energies, 3 runs (24 atoms, 160 k-points, spin-polarised): from 24 s (bands at 30 k-points) to 43 s (bands at 146 k-points) on 16 vCPUs (AMD EPYC), summing to 93 s.", "PBEsol+U DFPT permittivity and Born charges with their ground state (24 atoms, 90 k-points, 144-point k-mesh for the field's response in a reduced basis, spin-polarised): 11 min on 16 vCPUs (AMD EPYC).", "phonopy, phonon spectrum and thermal properties from given force constants (12 atoms): 7 s on 4 vCPUs (AMD EPYC).", "phonopy, phonon density of states from given force constants (12 atoms): 4 s on 4 vCPUs (AMD EPYC).", "phonopy, phonon dispersion from given force constants (12 atoms): 2 s on 4 vCPUs (AMD EPYC).", "Together these used 215 vCPU-hours."]}}